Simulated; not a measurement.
{"formula": "Cs4Np3O10", "space_group": "I4/mmm", "property": "Bader charges", "method": {"name": "r²SCAN+U (U = 1 eV on Np), with Bader's analysis of the density", "program": "our DFT code", "known_error": "In our tests on over 100 crystals, our DFT code's and VASP's mean charges of an element differed by 0.01 e in the median, and by about 0.3 e at most, in perchlorates, where our DFT code's match a calculation with all the electrons."}, "notes": ["Sites are numbered by element in the order of the structure's list, and are given only where an element's atoms differ by 0.05 e or more.", "A Bader charge is not an oxidation state: in a salt it's usually smaller, and in an alloy it also counts how the atoms share the space.", "Our own script averages the atoms' charges, and gives any maximum of the density on a bond between two like atoms of a non-metal or metalloid to those atoms.", "The values leave out spin–orbit coupling.", "The remaining notes are on the crystal's structure and ground state.", "The ground state's moments on neptunium are the spins alone, without the orbital moments that spin–orbit coupling brings. The real moments on neptunium, and their order, may be quite different, or they may vanish.", "The ground state's band edges weren't searched for again with spin–orbit coupling, so its gap with that may be too wide. The ground state's two gaps alone don't show whether spin–orbit coupling has inverted the bands.", "With spin–orbit coupling a gap in r²SCAN+U is usually too narrow, unless the bands are inverted, so it needn't be nearer the real one than the gap without.", "r²SCAN+U can choose the wrong magnetic order, or give one to a crystal that really has none."], "structure": {"cell": {"a": 4.386, "c": 32.835}, "sites": [["Cs", "4e", 0, 0, 0.2934], ["Cs", "4e", 0, 0, 0.432], ["Np", "2a", 0, 0, 0], ["Np", "4e", 0, 0, 0.136], ["O", "4c", 0, 0.5, 0], ["O", "4e", 0, 0, 0.077], ["O", "4e", 0, 0, 0.1937], ["O", "8g", 0, 0.5, 0.1376]], "relaxed_in": "r²SCAN+U (U = 1 eV on Np)", "starting_structure": "a guess, made by putting other elements into a known structure and scaling its cell"}, "values": {"mean_charges_e": {"Cs": 0.84, "Np": 2.71, "O": -1.15}, "charges_of_unlike_sites_e": {"Np1": 2.5, "Np2": 2.81, "O1": -1.27, "O2": -1.1, "O3": -1.06, "O4": -1.16}, "mean_basin_volumes_Å3": {"Cs": 31.3, "Np": 15.1, "O": 14.5}}, "ground_state": {"method": "r²SCAN+U", "program": "our DFT code", "energy_above_hull_meV_per_atom": 70, "magnetic_order": "antiferromagnetic"}, "run_times": {"this_property": ["Our DFT code, r²SCAN+U single point with Bader charges (34 atoms, 72 k-points, spin-polarised): 1.9 min on 16 vCPUs (Intel Xeon)."]}}